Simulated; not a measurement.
{"formula": "Ba5Y8Mn4O21", "space_group": "I4/m", "property": "a calculation that gave no result", "of": {"calculation": "a core-hole calculation", "settings": {"element": "Ba", "functional": "hse06"}}, "method": {"name": "a core-hole calculation in HSE06, for the crystal as relaxed in r²SCAN+U (U = 1.7 eV on Mn)", "program": "dft"}, "notes": ["The remaining notes are on the crystal's structure and ground state.", "In our tests on oxides of divalent Mn or Ni, the gap in r²SCAN with a U was mostly too narrow, by up to 1.8 eV.", "r²SCAN+U can choose the wrong magnetic order, or give one to a crystal that really has none."], "caution": "The crystal's structure or ground state is in some doubt; see the notes after the results.", "structure": {"cell": {"a": 13.876, "c": 5.751}, "sites": [["Ba", "2a", 0, 0, 0], ["Ba", "8h", 0.139, 0.4657, 0], ["Y", "8h", 0.1696, 0.7519, 0], ["Y", "8h", 0.3582, 0.5889, 0], ["Mn", "8h", 0.0402, 0.2492, 0], ["O", "2b", 0, 0, 0.5], ["O", "8h", 0.038, 0.6269, 0], ["O", "16i", 0.0485, 0.8222, 0.2511], ["O", "16i", 0.1489, 0.2574, 0.2507]], "relaxed_in": "r²SCAN+U (U = 1.7 eV on Mn)", "starting_structure": "a calculated one from the Materials Project"}, "ground_state": {"method": "r²SCAN+U", "program": "dft", "energy_above_hull_meV_per_atom": 0, "magnetic_order": "antiferromagnetic"}, "notes_on_the_results": {"notes": ["The electrons did not reach self-consistency.", "The remaining notes are on the crystal's structure and ground state.", "In rougher runs, whose k-points may differ, another magnetic order lies only 2.0 meV per Mn above the one that is given, and has a gap in r²SCAN+U that is about 0.3 eV narrower."]}, "run_times": {"this_calculation": ["HSE06 single point (76 atoms, 6 k-points, spin-polarised): 3.6 min on 16 vCPUs (AMD EPYC).", "PBEsol+U DFPT permittivity and Born charges with their ground state (76 atoms, 18 k-points, further k-points of its own for the field's response, spin-polarised): 13 min on 16 vCPUs (AMD EPYC).", "pydefect, image-charge correction: 3 s on 4 vCPUs (AMD EPYC).", "HSE06 ΔSCF core-level binding energy from a ground state and a core-hole run, with its SCF unconverged (76 atoms, 6 k-points, spin-polarised): 50 min on 32 vCPUs (AMD EPYC).", "Together these used 31 vCPU-hours."]}}